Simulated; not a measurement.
{"formula": "ZnSiN2", "space_group": "I-42d", "property": "Seebeck coefficient against doping and temperature", "of": {"carriers": "holes"}, "method": {"name": "Boltzmann equation at a constant relaxation time, on r²SCAN's bands with spin–orbit coupling", "program": "The DFT code and BoltzTraP2 26.3.1", "known_error": "In our only tests with gaps over 1 eV in r²SCAN, on three oxides and TiCoSb, whose gaps reach 2.2 eV, it fell short of all 14 measured coefficients, typically by a third."}, "notes": ["BoltzTraP2 interpolated the bands from 194 k-points that symmetry leaves distinct, and misses further points near the edges by about 1 meV.", "Each mass is that of one parabolic band with as many holes and the same conductivity or Seebeck coefficient.", "The values without an axis are for grains of all orientations side by side.", "While one sign of carrier conducts, the coefficient depends on how the relaxation time changes with energy, and not on its length. The second set of values has scattering in proportion to the density of states, which in doped crystals missed measurements by more, nearly always falling short, and sometimes had the wrong sign.", "Doping only moves the Fermi level in the static crystal's bands, which is crude at 10²¹ per cm³. Phonon drag and polarons are left out, and whether the crystal can be so doped or so heated isn't calculated.", "The remaining notes are on the crystal's structure and ground state.", "The gap in r²SCAN is typically 20 to 30% too narrow, by our tests."], "caution": "Some of these results are doubtful; see the notes after them.", "structure": {"cell": {"a": 4.441, "c": 8.299}, "sites": [["Zn", "4a", 0, 0, 0], ["Si", "4b", 0, 0, 0.5], ["N", "8d", 0.3062, 0.25, 0.125]], "relaxed_in": "r²SCAN", "starting_structure": "a calculated one from the Alexandria database"}, "values": {"net_doping_per_cm3": [1e+18, 1e+19, 1e+20, 1e+21], "seebeck_coefficient_microvolt_per_K": {"300 K": [647, 450, 257, 106], "600 K": [771, 573, 377, 199], "900 K": [841, 643, 446, 256]}, "seebeck_coefficient_with_scattering_by_density_of_states_microvolt_per_K": {"300 K": [579, 381, 192, 32], "600 K": [680, 481, 285, 102], "900 K": [751, 553, 355, 166]}, "seebeck_coefficient_by_axis_microvolt_per_K": {"a": {"300 K": [652, 454, 262, 111], "600 K": [775, 577, 381, 202], "900 K": [844, 646, 448, 258]}, "c": {"300 K": [636, 438, 245, 91], "600 K": [758, 560, 364, 190], "900 K": [833, 635, 438, 249]}}, "conductivity_over_relaxation_time_1e18_per_ohm_m_s": {"300 K": [0.02, 0.2, 1.9, 16], "600 K": [0.014, 0.14, 1.4, 12], "900 K": [0.0099, 0.099, 0.98, 9.1]}, "conductivity_over_relaxation_time_by_axis_1e18_per_ohm_m_s": {"a": {"300 K": [0.021, 0.21, 2.1, 18], "600 K": [0.015, 0.15, 1.5, 13], "900 K": [0.011, 0.11, 1.1, 10]}, "c": {"300 K": [0.017, 0.17, 1.7, 12], "600 K": [0.011, 0.11, 1.1, 8.9], "900 K": [0.0074, 0.074, 0.73, 6.7]}}, "fermi_level_below_the_valence_band_top_eV": {"300 K": [-0.13, -0.07, 0.0, 0.09], "600 K": [-0.33, -0.21, -0.09, 0.04], "900 K": [-0.57, -0.39, -0.21, -0.02]}, "conductivity_mass_in_electron_masses": {"300 K": [1.4, 1.4, 1.4, 1.8], "600 K": [2.0, 2.0, 2.1, 2.4], "900 K": [2.9, 2.9, 2.9, 3.1]}, "seebeck_mass_in_electron_masses": {"300 K": [3.3, 3.3, 3.3, 3.9], "600 K": [4.3, 4.3, 4.3, 4.8], "900 K": [4.9, 4.9, 5.0, 5.1]}, "highest_power_factor_over_relaxation_time_1e10_W_per_m_K2_s": {"300 K": 18, "600 K": 47, "900 K": 59}, "doping_at_that_power_factor_per_cm3": {"300 K": 1e+21, "600 K": 1e+21, "900 K": 1e+21}, "seebeck_coefficient_at_that_power_factor_microvolt_per_K": {"300 K": 106, "600 K": 199, "900 K": 256}, "gap_of_these_bands_eV": 3.76}, "ground_state": {"method": "r²SCAN", "program": "dft", "energy_above_hull_meV_per_atom": 7, "magnetic_order": "none"}, "notes_on_the_results": {"notes": ["The bands have a gap of 3.76 eV, against a gap of 3.76 eV without spin–orbit coupling.", "Within 0.3 eV of their top, the valence bands have maxima at a point near k = (0.63, 0, 0) (4 valleys), at Γ (one valley, 0.15 eV lower), at the zone-boundary point k = (0.5, 0.5, 0.5) (2 valleys, in one spin–orbit branch, 0.21 eV lower), at a point near k = (0.44, 0.43, 0.49) (2 valleys, in one spin–orbit branch, 0.22 eV lower) and further off at other points. Here k is in the reciprocal axes of the conventional cell. Valleys with a barrier of under 15 meV between them count as one. Where the coupling parts the spins, a valley that is named for a point may lie beside it.", "The highest power factor is sought among the dopings of 10¹⁷ to 10²¹ per cm³ that give the coefficient the carriers' own sign, and leave the Fermi level within 0.5 eV of the gap. At 300, 600 and 900 K it is still rising at one of those limits.", "The remaining notes are on the crystal's structure and ground state.", "The crystal lies 7 meV per atom above another structure of this formula, one from the Materials Project in space group Pna2_1."]}, "run_times": {"this_property": ["r²SCAN+SOC single point with band energies, 2 runs (8 atoms, 5×5×5 k-mesh): 7 s (bands at 50 k-points) and 11 s (bands at 161 k-points) on 16 vCPUs (AMD EPYC).", "r²SCAN+SOC single point with band energies (8 atoms, 5×5×5 k-mesh, bands at 19 k-points): 11 s on 4 vCPUs (AMD EPYC).", "BoltzTraP2, band interpolation and Boltzmann transport (8 atoms, 12 bands, 194 irreducible k-points): 9 s on 4 vCPUs (AMD EPYC).", "BoltzTraP2, band interpolation and search for valleys (8 atoms, 12 bands, 194 irreducible k-points): 4 s on 4 vCPUs (AMD EPYC).", "Together these used 6.4 vCPU-minutes."]}}